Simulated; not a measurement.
{"title": "Selective deposition: HfCl₄ [hafnium tetrachloride] on a layer of the inhibitor SiMe₃(NMe₂) [(dimethylamino)trimethylsilane] on bare Rh(111)", "layer": {"each_molecule_binds_by": "SiMe₃(NMe₂) → SiC₅H₁₄N* + ½ H₂", "molecules_in_the_full_cell": 2, "molecules_per_nm2": 2.0, "note": "The layer is taken as given here, whether or not it would form and last at a process's temperature."}, "notation": "A star marks what is bound to the surface, and an inhibitor's group is written as its formula in square brackets.", "series": [{"series": "Selective deposition: HfCl₄ [hafnium tetrachloride] on a layer of SiMe₃(NMe₂) [(dimethylamino)trimethylsilane] on each surface", "what_changes": "the surface"}, {"series": "Selective deposition: each precursor on a layer of SiMe₃(NMe₂) [(dimethylamino)trimethylsilane] on bare Rh(111)", "what_changes": "the precursor"}, {"series": "Selective deposition: HfCl₄ [hafnium tetrachloride] on a layer of each inhibitor on bare Rh(111)", "what_changes": "the inhibitor"}], "method": {"slab": "The slab was cut from the bulk crystal, with 4 atomic layers. The lowest 2 are held at the bulk's places. Learned potentials proposed the layer's packing. For this record DFT relaxed all but the 32 held atoms of the slab's 106 (Rh₆₄Si₂C₁₀H₂₈N₂), in a periodic cell of 10.71 by 10.71 Å at 120° (0.99 nm²) that is 27.5 Å high. Those atoms and that height are the full layer's.", "dft": "Plane-wave PAW DFT, with a cutoff of 510 eV (around which the plane waves fade out), a 2×2 mesh of k-points shifted from Γ by 0.5 and 0.5 of a step, Gaussian smearing of 0.2 eV and a dipole correction. Each gas is one molecule in a box, at the same cutoff. Structures were converged on r²SCAN+rVV10's own forces, to 0.05 eV/Å, or at worst 0.1, unless a doubt says otherwise, by our optimiser, in which a learned potential only chooses the next point. Each energy is then a single point with a search for lower electronic states, magnetic ones included. That search keeps the slab's magnetic order. The values in optB88-vdW and rev-vdW-DF2 are such single points on r²SCAN+rVV10's structures, and not those methods' own minima or saddles.", "search": "The structures were proposed by the potential PET-MAD (PET-MAD-S 1.6, learned from r²SCAN without spin), with D3(BJ) added. For binding, the whole precursor was dropped on the layer from up to 32 starts, and the lowest were briefly annealed with the layer. A reaction's own start counts as bound too, unless the potential's way in to it has a hump that would hinder it. A lower start behind such a hump is noted, or listed as a reaction if it binds by over 1.8 eV. Each search's energies count from the lowest, in DFT, of a few forms of the layer alone, among them any lower one that it had itself made. These reactions were searched, unless a note says otherwise: the sort that is fastest on the clean face and up to two others, at the roomiest places that the layer leaves, and the likeliest of a few sorts of attack on the inhibitor. For each, the precursor was lowered into the layer from up to 32 starts, held with its bonds half made, and annealed. The lowest structures were climbed to saddles, or scanned along those bonds. Where the top was low, the precursor was also drawn back out by stages, to look for a higher point on its way in. DFT then converged the best path's top and its products, but didn't follow the path between them. A saddle has a negative curvature in DFT along the reacting bonds, and may have soft unstable motions besides. Where none was reached, the top is a structure that springs held, without the springs' energy, which can lie above or below the true saddle. Where the way in has a top too, the values are for the one whose free energy at 500 K is estimated to be higher, and each rate takes whichever is higher by its own method and temperature. A second learned potential also annealed some of the best structures, and its structure is used where DFT found that clearly lower. A lower pose or path, or another reaction altogether, may exist.", "states": "All of these are r²SCAN+rVV10's, unless a key names another method. An atom's number is its place in the cell, and a bonded neighbour is any atom within about 1.3 times the sum of the covalent radii, which at a saddle can be a mere contact. Energies count from the surface before the step, with any arriving gas far away. Atoms' moments are Hirshfeld's. The dipole is the whole cell's, and is positive where its positive end is on top. The room above a site is the mean distance to the inhibitors' nearest heavy atom from points 1.5, 3 and 4.5 Å above it, each counted up to 6 Å. Positions are those of the precursor and the atoms that hold it, with the vacuum along +z.", "rates": "Rates are by transition-state theory, from each named method's energies on r²SCAN+rVV10's structures, with a value for each temperature. The spread is the range of the methods' logarithms. rev-vdW-DF2 and optB88-vdW are close kin, so their agreement shows little. Gases are ideal, with their translation, rigid rotation, symmetry number and spin. Vibrations from the clean face are r²SCAN+rVV10's harmonic ones for the same sort of state without the inhibitor, so they leave out any entropy that crowding takes. Estimated vibrations come from a rule of ours, which turns a gas's rigid motions into soft vibrations and is fitted to calculated ones, so their prefactors are only typical ones. On 919 calculated states, most of them outside that fit, it misses the free energy's thermal part by 12% on average (about 13-fold in a rate at 280 °C), and by far more with bulky ligands, so it's shifted to match a like calculated state where there is one. Every site is taken to cover 0.2 nm², to match the calculated one, to ignore its neighbours and to trap each molecule that strikes it while it's empty. Desorption follows from that by detailed balance. “At once” marks a constant over kT/h, about 10¹³ s⁻¹, where this theory fails and no spread is given. A reaction's rate is how fast an unreacted site is converted for good, if that were its only reaction. A product can fall back until its by-product leaves, or until a further step uses it up, which is assumed to take a second. Only the time that a site spends unreacted is counted, unless a reaction's note says otherwise, so a rate can exceed that step's. The rate includes the wait for a molecule, so it can't exceed the collisions, and methods that all reach that limit may still differ on the barrier. Tunnelling, other conformers and a weakly bound molecule's free gliding are left out, so the spread isn't the whole error. These are single steps on an ideal face, and not rates of growth."}, "known_errors": ["This method's transition states missed our check against measurements: r²SCAN+rVV10 put 18 of 19, mostly of small molecules on silicon and metals, lower against the gas than experiments do, and was off by 0.38 eV on average (76% of their mean size, or 3.7 decades in a rate at 250 °C), and rev-vdW-DF2 by 0.30 eV (59%). A second check judged r²SCAN+rVV10's mean errors by pass marks that we fixed beforehand. Its measurements are mostly of small molecules, and its desorptions mostly of weakly bound ones, near 200 K. The 55 free-energy barriers to desorption from metals were 22% off, mostly too high, which passes, but is no better than guessing one value for all (rev-vdW-DF2 was 30% off, mostly too low, and misses). Without Au and Ag r²SCAN+rVV10's error is 32%, which would miss. The 31 on bare oxides and graphite were 18% off, which passes (rev-vdW-DF2 was 29% off, and misses). The 20 prefactors of desorption were 1.5 decades off, mostly too high, which only just passes, but is no better than guessing one value for all. The 16 free-energy barriers to a first reaction on metals were 26% off, mostly too low, which misses (rev-vdW-DF2 was 26% off, mostly too low, and misses). The 14 free-energy barriers to a layer's decomposition on metals were 51% off, mostly too high, which misses, and is no better than guessing one value for all (rev-vdW-DF2 was 50% off, and misses). The worst was four times too high, in a perfect layer that left its fragments no free site, and 3 more layers gave no value. The 10 chances that a precursor reacts at a collision were 4.2 decades off, too high in 8, which misses, and is no better than guessing one value for all (rev-vdW-DF2 was 4.0 decades off, too high in 8, and misses). About half of those references are our estimates from the dose that saturates a face, whereas the calculation is for its best site. The 12 chances that H₂ or CH₄ reacts at a collision with a metal were 1.6 decades off, too high in 12, which passes (rev-vdW-DF2 was 1.0 decades off, too high in 10, and passes). The 43 full layers' densities were 27% off, which misses. On metals the outcome was right for 42 of 43 molecules that react on heating, and 18 of 27 that leave whole, which misses. Another 5 of its slowest cases hadn't ended. No rate was checked for a precursor of Mo, Ru or Hf, on a native oxide, or for any precursor on a layer.", "The layer is one packing in a small periodic cell, on an ideal slab, and a missing molecule repeats in every cell. A real layer has a range of gaps, and boundaries and dirt, and can spread aside to make room. A co-reactant can also change it, as by hydrolysing a silane's remaining ligands. So these numbers don't say whether a real film grows. No barrier in a layer has been checked against a measurement.", "Forty cases on layers were searched again, from another seed and with twice the effort. In r²SCAN+rVV10, 76 bound states moved by 0.06 eV on average (5% of the binding), and three were lower by 0.2 to 0.9 eV. 126 reactions' tops moved by 0.15 eV (13% of their mean distance from the gas's level): 12 were lower by 0.2 to 1.3 eV, and 14 higher by 0.2 to 1.0. So the fastest rate at 250 °C moved over a hundredfold on 17 of 75 faces. Both searches share their potentials and their rules for sites, and can miss the same path.", "Outside the rates, energies are electronic ones, extrapolated to no smearing, with no zero-point, thermal or entropy terms and no spin–orbit coupling. They hold for this slab and coverage, and the slab's size wasn't varied for this case.", "These are calculated steps on ideal slabs, and no forecast of whether or where a film grows, even where the methods agree. A rule that we built on such steps called 22 of 50 published cases of selective deposition rightly (44%), where always saying “no selectivity” gets 25."], "doubts": ["Some of these results are doubtful; see the notes after them."], "on_the_full_layer": {"the_layer_alone": {"room_above_the_roomiest_site_Å": 4.0, "moments_muB": {"cell": 3.56}, "work_function_eV": 3.41, "cell's_moment_by_method_muB": {"r²SCAN+rVV10": 3.6, "rev-vdW-DF2": 0.0, "optB88-vdW": 0.0}, "dipole_e_Å": 1.01}, "binding": {"value": {"quantity": "adsorption energy of the whole precursor, which is negative where it binds", "eV": {"r²SCAN+rVV10": -0.72, "optB88-vdW": -0.86, "rev-vdW-DF2": -0.62}, "agreement": "The slab's 3 methods with dispersion agree on the sign, and span 0.24 eV, or 33% of r²SCAN+rVV10's value."}, "held_by": "no bond or hydrogen bond, going by distances", "shortest_distances_Å": {"its Cl to the face's Rh": 3.14}, "height_of_its_Hf_above_the_undisturbed_layer's_highest_heavy_atom_Å": 0.4, "bader_charge_of_the_bound_molecule_e": -0.07, "notes": ["In optB88-vdW the atoms' moments differ much from r²SCAN+rVV10's in the bound precursor and the layer alone.", "In rev-vdW-DF2 the atoms' moments differ much from r²SCAN+rVV10's in the bound precursor and the layer alone."], "notes_on_the_results": {"doubts": ["The whole precursor binds more strongly once it has entered between the inhibitors, which is listed as a reaction."]}}, "reactions": [{"sort": "scission of its Hf–Cl bond", "equation": "HfCl₄ → HfCl₃* + Cl*"}, {"sort": "an attack at the N that anchors the inhibitor, with a ligand going to the face's Rh", "equation": "[C₅H₁₄NSi]* + HfCl₄ → Cl* + [C₅H₁₄NSi]HfCl₃*", "outcome": "DFT converged a saddle, which in the learned potential leads from the whole precursor to the products. On the way in between the inhibitors, the potential found no hump that lay above both its own top of the reaction and a level 1.1 eV under the gas.", "values": [{"quantity": "energy of the saddle, from the layer and the gas apart", "eV": {"r²SCAN+rVV10": 0.32, "optB88-vdW": 0.28, "rev-vdW-DF2": 0.46}, "agreement": "The slab's 3 methods with dispersion agree on the sign, and span 0.18 eV, or 56% of r²SCAN+rVV10's value."}, {"quantity": "barrier, from the bound precursor to the saddle", "eV": {"r²SCAN+rVV10": 1.04, "optB88-vdW": 1.14, "rev-vdW-DF2": 1.07}, "agreement": "The slab's 3 methods with dispersion span 0.10 eV, or 10% of r²SCAN+rVV10's value."}, {"quantity": "reaction energy with all the products on the surface, from the layer and the gas apart", "eV": {"r²SCAN+rVV10": -0.04, "optB88-vdW": 0.01, "rev-vdW-DF2": 0.05}, "agreement": "The slab's 3 methods with dispersion disagree on the sign, and span 0.09 eV, about a value near zero."}], "notes": ["In optB88-vdW the atoms' moments differ much from r²SCAN+rVV10's in the reaction's top, the products on the surface and the layer alone.", "In rev-vdW-DF2 the atoms' moments differ much from r²SCAN+rVV10's in the reaction's top, the products on the surface and the layer alone."], "states": [{"state": "the reaction's top", "energy_eV": 0.32, "lengths_Å": {"Hf107–N78": 2.18, "Hf107–Cl108": 3.66, "Cl108–Rh49": 4.3}, "height_of_its_Hf_above_the_undisturbed_layer's_highest_heavy_atom_Å": 0.4, "bonded_neighbours_Å": {"Rh49": "9 Rh at 2.62 to 2.69", "N78": "C77 1.47, C79 1.47, Si65 1.87, Hf107 2.18", "Hf107": "N78 2.18, Cl111 2.30, Cl109 2.32, Cl110 2.32, H80 2.31, C77 2.54, C79 2.64", "Cl108": "Rh53 2.42"}, "bader_charges_e": {"Rh49": -0.06, "N78": -1.45, "Hf107": 2.39, "Cl108": -0.59}, "moments_muB": {"cell": 3.46, "Rh49": -0.43, "N78": 0.0, "Hf107": 0.0, "Cl108": -0.03}, "work_function_eV": 3.75, "dipole_e_Å": 0.82}, {"state": "the products on the surface", "energy_eV": -0.04, "lengths_Å": {"Hf107–N78": 2.17, "Hf107–Cl108": 6.69, "Cl108–Rh49": 4.53}, "height_of_its_Hf_above_the_undisturbed_layer's_highest_heavy_atom_Å": 0.8, "bonded_neighbours_Å": {"Rh49": "9 Rh at 2.62 to 2.70", "N78": "C77 1.48, C79 1.49, Si65 1.91, Hf107 2.17", "Hf107": "N78 2.17, Cl111 2.32, Cl110 2.32, Cl109 2.33, C69 2.68", "Cl108": "Rh53 2.48, Rh57 2.50, Rh58 2.54"}, "bader_charges_e": {"Rh49": -0.05, "N78": -1.46, "Hf107": 2.38, "Cl108": -0.52}, "moments_muB": {"cell": 4.67, "Rh49": -0.39, "N78": 0.0, "Hf107": 0.01, "Cl108": -0.03}, "work_function_eV": 3.37, "dipole_e_Å": 1.02}]}, {"sort": "the whole precursor's entry between the inhibitors, to bind there", "equation": "HfCl₄ → HfCl₄*, between the inhibitors"}], "rates": {"celsius": [150, 250, 350], "gas_pressure_Pa": 10, "log10_collisions_with_a_site_per_second": [4.2, 4.1, 4.1], "the_whole_molecule": {"vibrations": "estimated", "entropy_of_adsorption_J_per_mol_K_at_250_C_and_1_bar": -164, "desorption": {"log10_prefactor_per_second_at_250_C": 16.5, "arrhenius_activation_energy_eV_at_250_C": {"r²SCAN+rVV10": 0.61, "rev-vdW-DF2": 0.51, "optB88-vdW": 0.75}, "log10_rate_constant_per_second": {"r²SCAN+rVV10": [9.2, 10.6, 11.5], "rev-vdW-DF2": [10.4, 11.6, 12.4], "optB88-vdW": [7.5, 9.3, 10.4], "spread": [2.9, 2.3, 2.0]}}, "log10_share_of_sites_taken_if_it_did_not_react": {"r²SCAN+rVV10": [-5.0, -6.5, -7.5], "rev-vdW-DF2": [-6.3, -7.5, -8.3], "optB88-vdW": [-3.4, -5.2, -6.3], "spread": [2.9, 2.3, 2.0]}}, "reactions": [{"equation": "HfCl₄ → HfCl₃* + Cl*"}, {"equation": "[C₅H₁₄NSi]* + HfCl₄ → Cl* + [C₅H₁₄NSi]HfCl₃*, where the inhibitor's group is in square brackets", "note": "By r²SCAN+rVV10 at 150 °C its product mostly falls back, so its rate rests on the assumed further step, and would be higher if that is quicker.", "vibrations": "estimated", "over_its_transition_state_from_the_bound_molecule": {"log10_prefactor_per_second_at_250_C": 12.1, "log10_rate_constant_per_second": {"r²SCAN+rVV10": [-0.2, 2.2, 3.8], "rev-vdW-DF2": [-0.6, 1.8, 3.5], "optB88-vdW": [-1.4, 1.2, 2.9], "spread": [1.2, 1.0, 0.9]}}, "log10_rate_per_site_per_second_if_it_were_the_only_reaction": {"r²SCAN+rVV10": [-13.2, -13.1, -13.0], "rev-vdW-DF2": [-14.3, -14.1, -13.8], "optB88-vdW": [-13.8, -13.6, -13.5], "spread": [1.1, 1.0, 0.8]}}, {"equation": "HfCl₄ → HfCl₄*, between the inhibitors"}]}}, "on_the_layer_with_one_molecule_missing": {"the_layer_alone": {"room_above_the_roomiest_site_Å": 4.4, "moments_muB": {"cell": 2.03}, "work_function_eV": 3.9, "cell's_moment_by_method_muB": {"r²SCAN+rVV10": 2.0, "rev-vdW-DF2": 0.0, "optB88-vdW": 0.0}, "dipole_e_Å": 0.74}, "binding": {"value": {"quantity": "adsorption energy of the whole precursor, which is negative where it binds", "eV": {"r²SCAN+rVV10": -2.47, "optB88-vdW": -2.03, "rev-vdW-DF2": -2.03}, "agreement": "The slab's 3 methods with dispersion agree on the sign, and span 0.44 eV, or 18% of r²SCAN+rVV10's value."}, "held_by": "bonding of its Hf to the face's Rh and bonding of its Cl to the face's Rh", "shortest_distances_Å": {"its Cl to the face's Rh": 2.42, "its Hf to the face's Rh": 2.49}, "height_of_its_Hf_above_the_undisturbed_layer's_highest_heavy_atom_Å": -2.5, "bader_charge_of_the_bound_molecule_e": -0.24, "notes": ["In optB88-vdW the atoms' moments differ much from r²SCAN+rVV10's in the bound precursor and the layer alone.", "In rev-vdW-DF2 the atoms' moments differ much from r²SCAN+rVV10's in the bound precursor and the layer alone."]}, "reactions": [{"sort": "scission of its Hf–Cl bond", "equation": "HfCl₄ → HfCl₃* + Cl*", "outcome": "DFT converged a saddle, which in the learned potential leads from the whole precursor to the products. On the way in between the inhibitors, the potential found no hump that lay above both its own top of the reaction and a level 1.1 eV under the gas.", "values": [{"quantity": "energy of the saddle, from the layer and the gas apart", "eV": {"r²SCAN+rVV10": -2.2, "optB88-vdW": -1.81, "rev-vdW-DF2": -1.77}, "agreement": "The slab's 3 methods with dispersion agree on the sign, and span 0.43 eV, or 20% of r²SCAN+rVV10's value."}, {"quantity": "barrier, from the bound precursor to the saddle", "eV": {"r²SCAN+rVV10": 0.27, "optB88-vdW": 0.22, "rev-vdW-DF2": 0.27}, "agreement": "The slab's 3 methods with dispersion span 0.05 eV, or 19% of r²SCAN+rVV10's value."}, {"quantity": "that top less the same reaction's on the clean face, each from its own reactants apart, in its own cell and at its own best site, which needn't be the same one", "eV": {"r²SCAN+rVV10": 0.27, "optB88-vdW": 0.1, "rev-vdW-DF2": 0.17}, "agreement": "The slab's 3 methods with dispersion agree on the sign, and span 0.17 eV, or 63% of r²SCAN+rVV10's value."}, {"quantity": "reaction energy with all the products on the surface, from the layer and the gas apart", "eV": {"r²SCAN+rVV10": -2.78, "optB88-vdW": -2.42, "rev-vdW-DF2": -2.37}, "agreement": "The slab's 3 methods with dispersion agree on the sign, and span 0.41 eV, or 15% of r²SCAN+rVV10's value."}], "notes": ["In optB88-vdW the atoms' moments differ much from r²SCAN+rVV10's in the reaction's top, the products on the surface and the layer alone.", "In rev-vdW-DF2 the atoms' moments differ much from r²SCAN+rVV10's in the reaction's top, the products on the surface and the layer alone."], "states": [{"state": "the reaction's top", "energy_eV": -2.2, "lengths_Å": {"Hf86–Cl88": 3.1, "Hf86–Rh54": 2.63, "Cl88–Rh49": 3.48}, "height_of_its_Hf_above_the_undisturbed_layer's_highest_heavy_atom_Å": -2.6, "bonded_neighbours_Å": {"Rh49": "9 Rh at 2.62 to 2.71", "Rh54": "Cl88 2.44, Hf86 2.63, 9 Rh at 2.68 to 2.79", "Hf86": "Cl89 2.36, Cl87 2.38, Cl90 2.44, Cl88 3.10, Rh54 2.63, Rh55 2.66, Rh50 2.84", "Cl88": "Rh53 2.39, Rh54 2.44, Rh58 2.73, Hf86 3.10"}, "bader_charges_e": {"Rh49": -0.03, "Rh54": -0.18, "Hf86": 2.16, "Cl88": -0.49}, "moments_muB": {"cell": 4.44, "Rh49": -0.37, "Rh54": -0.15, "Hf86": 0.01, "Cl88": -0.02}, "work_function_eV": 4.66, "dipole_e_Å": 0.32}, {"state": "the products on the surface", "energy_eV": -2.78, "lengths_Å": {"Hf86–Cl88": 5.18, "Hf86–Rh54": 3.05, "Cl88–Rh49": 4.55}, "height_of_its_Hf_above_the_undisturbed_layer's_highest_heavy_atom_Å": -2.6, "bonded_neighbours_Å": {"Rh49": "9 Rh at 2.62 to 2.70", "Rh54": "Cl87 2.54, 9 Rh at 2.65 to 2.76, Hf86 3.05", "Hf86": "Cl90 2.37, Cl89 2.38, Cl87 2.42, Rh55 2.59, Rh50 2.65, Rh54 3.05, Rh51 3.29", "Cl88": "Rh57 2.40, Rh53 2.44, Rh56 2.48"}, "bader_charges_e": {"Rh49": -0.03, "Rh54": 0.0, "Hf86": 2.14, "Cl88": -0.43}, "moments_muB": {"cell": 4.99, "Rh49": -0.34, "Rh54": -0.21, "Hf86": 0.01, "Cl88": -0.02}, "work_function_eV": 4.64, "dipole_e_Å": 0.33}], "positions_Å": {"the reaction's top": "Rh49 -0.04 6.18 12.47; Rh50 -1.39 8.49 12.54; Rh53 2.67 6.14 12.51; Rh54 1.31 8.52 12.64; Rh55 -0.03 10.88 12.61; Rh58 4.04 8.51 12.50; Hf86 0.09 9.38 14.81; Cl87 1.54 9.63 16.68; Cl88 2.50 7.46 14.49; Cl89 -1.86 8.48 15.80; Cl90 -0.57 11.73 14.91"}}], "not_searched": ["No further reaction was searched, since in the learned potential the precursor reacts freely with the face itself."], "rates": {"celsius": [150, 250, 350], "gas_pressure_Pa": 10, "log10_collisions_with_a_site_per_second": [4.2, 4.1, 4.1], "the_whole_molecule": {"vibrations": "estimated", "entropy_of_adsorption_J_per_mol_K_at_250_C_and_1_bar": -183, "desorption": {"log10_prefactor_per_second_at_250_C": 17.5, "arrhenius_activation_energy_eV_at_250_C": {"r²SCAN+rVV10": 2.41, "rev-vdW-DF2": 1.97, "optB88-vdW": 1.97}, "log10_rate_constant_per_second": {"r²SCAN+rVV10": [-11.2, -5.7, -2.0], "rev-vdW-DF2": [-6.0, -1.5, 1.5], "optB88-vdW": [-6.0, -1.5, 1.5], "spread": [5.2, 4.2, 3.5]}}, "log10_share_of_sites_taken_if_it_did_not_react": {"r²SCAN+rVV10": [0.0, 0.0, 0.0], "rev-vdW-DF2": [0.0, 0.0, 0.0], "optB88-vdW": [0.0, 0.0, 0.0], "spread": [0.0, 0.0, 0.0]}}, "reactions": [{"equation": "HfCl₄ → HfCl₃* + Cl*", "note": "By r²SCAN+rVV10 at 250 °C its product mostly falls back, so its rate rests on the assumed further step, and would be higher if that is quicker, as when its parts move apart on the metal or one of them desorbs.", "vibrations": "from the clean face and estimated", "over_its_transition_state_from_the_bound_molecule": {"log10_prefactor_per_second_at_250_C": 13.1, "arrhenius_activation_energy_eV_at_250_C": {"r²SCAN+rVV10": 0.31, "rev-vdW-DF2": 0.31, "optB88-vdW": 0.27}, "log10_rate_constant_per_second": {"r²SCAN+rVV10": [9.4, 10.1, 10.6], "rev-vdW-DF2": [9.4, 10.1, 10.6], "optB88-vdW": [9.9, 10.5, 10.9], "spread": [0.5, 0.4, 0.3]}}, "log10_reverse_rate_constant_per_second": {"r²SCAN+rVV10": [5.4, 6.7, 7.6], "rev-vdW-DF2": [5.1, 6.5, 7.4], "optB88-vdW": [5.0, 6.4, 7.3], "spread": [0.4, 0.3, 0.3]}, "log10_rate_of_first_reaching_its_product_per_site_per_second": {"r²SCAN+rVV10": [4.2, 4.1, 4.1], "rev-vdW-DF2": [4.2, 4.1, 4.1], "optB88-vdW": [4.2, 4.1, 4.1], "spread": [0.0, 0.0, 0.0]}, "log10_rate_per_site_per_second": {"r²SCAN+rVV10": [3.8, 3.3, 3.0], "rev-vdW-DF2": [3.9, 3.5, 3.1], "optB88-vdW": [4.1, 3.8, 3.5], "spread": [0.3, 0.5, 0.5]}}]}}, "notes_on_the_results": {"doubts": ["In r²SCAN+rVV10 this slab is slightly lower with weak magnetic moments, which are probably an artefact of the functional."]}, "run_times": ["annealing of the layer with the learned potential PET-MAD and D3(BJ), 2 runs (85 to 106 atoms): 154 to 238 s each on 16 vCPUs (AMD EPYC, Intel Xeon).", "search for the precursor's poses on the layer with the learned potential PET-MAD and D3(BJ), 2 runs (90 to 111 atoms): 377 to 424 s each on 16 vCPUs (Intel Xeon).", "search for the precursor's reaction in the layer with the learned potential PET-MAD and D3(BJ), 3 runs (90 to 111 atoms): 908 to 2,555 s each on 16 vCPUs (AMD EPYC, Intel Xeon).", "r²SCAN+rVV10 relaxation of a molecule in the DFT code, with the learned potential PET-MAD choosing the steps (5 atoms): 25 s on 8 vCPUs (AMD EPYC).", "r²SCAN+rVV10 single point of a molecule in the DFT code, with a search for lower electronic states (5 atoms): 30 s on 8 vCPUs (AMD EPYC).", "r²SCAN+rVV10 relaxation, with the learned potential PET-MAD choosing the steps, 12 runs (85 to 111 atoms): 280 to 1,321 s each on 16 vCPUs (AMD EPYC, Intel Xeon).", "anneals by molecular dynamics, and relaxations with a learned potential, and not DFT, 8 runs (90 to 111 atoms): 47 to 160 s each on one shared H100.", "r²SCAN+rVV10 single point, with a search for lower electronic states, 12 runs (85 to 111 atoms): 437 to 1,324 s each on 16 vCPUs (AMD EPYC, Intel Xeon).", "r²SCAN+rVV10 held relaxation, with the learned potential PET-MAD choosing the steps (111 atoms): 918 s on 16 vCPUs (Intel Xeon).", "r²SCAN+rVV10 search for a saddle in the DFT code, with the learned potential PET-MAD choosing the steps, 3 runs (90 to 111 atoms): 659 to 1,219 s each on 16 vCPUs (AMD EPYC, Intel Xeon).", "rev-vdW-DF2 single point, with a search for lower electronic states, 12 runs (85 to 111 atoms): 165 to 543 s each on 16 vCPUs (AMD EPYC, Intel Xeon).", "optB88-vdW single point, with a search for lower electronic states, 12 runs (85 to 111 atoms): 174 to 490 s each on 16 vCPUs (AMD EPYC, Intel Xeon).", "rev-vdW-DF2 single point of a molecule in the DFT code, with a search for lower electronic states (5 atoms): 24 s on 8 vCPUs (AMD EPYC).", "optB88-vdW single point of a molecule in the DFT code, with a search for lower electronic states (5 atoms): 24 s on 8 vCPUs (AMD EPYC)."]}